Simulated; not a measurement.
{"subject": "A step of wet etching: the Si–Ge bond of SiH₂(GeH₃)–GeH₃, attacked in water by water, helped by H₃PO₄, with 3 further water molecules", "context": "The cluster is a free molecule that stands for one site of SiGe, with no lattice to hold it. The etchant is met in hot phosphoric acid. Clusters and etchants are crossed systematically, so this needn't be a workable etch, and one step's rate isn't a film's etch rate.", "cluster_smiles": "[GeH3][SiH2:1][GeH3:2]", "etchant_smiles": "[OH2:3].OP(O)(O)=O", "numbered_atoms": "1 is the centre, 2 leaves it, and 3 or an atom like it attacks. Protons on N, O, S and halogens are free to move, so the names are of the starting forms.", "total_charge": 0, "method": {"search": "A learned potential (OrbMol-v2), with a correction for the solvent that we fitted to DFT, searched at random for the complexes, intermediates and saddles, with protons passing directly or by way of the other molecules. It kept only paths on which the named etchant breaks the named bond, though a water may bind the centre too, and which leave the cluster's other bonds whole. So an attack by another of the molecules, on another bond or on a capping group may be faster. Most of that search ran on a quicker network that we taught to copy the potential, which then refined the lowest. All structures are closed shells, so no path by way of radicals, or of the solid's own electrons and holes, was searched.", "structures_and_vibrations": "B3LYP-D4 in PySCF, in a C-PCM continuum of water with SMD's radii (but at least 2 Å for metals), then converged the lowest candidates, followed each saddle downhill to both its ends by relaxations in short steps, and gave the vibrations, by differences of its forces. Its basis is def2-SVP on H to F, and def2-TZVP on heavier atoms without the main groups' f functions, with diffuse functions on N, chalcogens and halogens. Every structure, vibration and energy here is from DFT or beyond. ", "energies": "Final energies are single points by PySCF, in the def2-TZVPD basis with density fitting, in SMD's continuum of water at 25 °C, with SMD18's radii for Br and I and at least 2 Å for each metal. Elements past Kr have def2's scalar-relativistic core potentials, and there is no other relativity, no spin–orbit coupling and no counterpoise correction. The second continuum is C-PCM, with 1.2 times the van der Waals radii (1.32 Å for H, and at least 2.4 Å for metals) and no surface tensions. The values in a vacuum are on the same structures. There most ions with two or more negative charges don't bind their last electrons, which only the basis holds in. CCSD(T) is a composite estimate of its basis limit in a vacuum, with ωB97M-V's solvation energy added: Hartree–Fock in quadruple zeta, MP2's correlation extrapolated from triple and quadruple zeta (both by PySCF), and Psi4's DLPNO-CCSD(T) less its local MP2 in triple zeta, with its normal cut-offs, but for a tight one on pairs and looser ones on triples. The bases are jun-cc-pV(n+d)Z for H, B to F and Al to Cl, cc-pwCVnZ for the d block, and aug-cc-pwCVnZ less its highest diffuse shell for the heavier p block, with core potentials from Cu on. The d block's outer cores and the heavier p block's d shells are correlated, and other cores are frozen. On 14 small reactions of ours, the local approximation was 0.014 eV (0.6% of their mean size) from canonical CCSD(T) on average, and at most 0.04 eV (3%), and bound every complex a little too weakly.", "charges_and_bond_orders": "Charges, Wiberg's bond orders (both in intrinsic atomic orbitals) and frontier levels are ωB97M-V's in SMD. Atoms are numbered by their lines in that point's own structure, and angles are in degrees.", "free_energies": "A free energy adds to each method's energy the zero-point and thermal terms of a rigid rotor and harmonic oscillator, with Grimme's free-rotor entropy for soft modes, at 1 mol/L. Each state is the lowest arrangement that was found for it, with no symmetry number or entropy of conformers, so values are for one bond. Changes of conformer and of hydrogen bonds, the moves of protons away from an intermediate's centre or within the reactants' and products' complexes, and a metal's uptake of water are all taken to be fast.", "barriers_and_rates": "The barrier is the largest rise in free energy along the path, from the separate reactants, their complex, or any intermediate that is reached before that rise's top. B3LYP-D4, with estimated thermal terms, judges which minima off the path are so reached. But where such a minimum seemed deep enough to raise the barrier, and its way in lay within about 30 kJ/mol of that top, ωB97M-V at 25 °C settles it for all methods. Every method's barrier is along the path that is lowest by ωB97M-V, which needn't be its own lowest. Rates are Eyring's, with no tunnelling or recrossing. The continuum is that of pure water at 25 °C at every temperature, which is a rough stand-in for a hot or concentrated bath, and its own entropy is counted in the energy. Bringing molecules together costs a gas's entropy here, so a barrier from the separate reactants probably grows too fast with temperature, by roughly 15 kJ/mol in 100 K, and these rates give no reliable activation energy."}, "known_errors": "These calculations missed their check against measurements, in every method. On 31 measured rates of molecules in water, ωB97M-V's barriers are 13 kJ/mol (17%) off on average, which is over a hundredfold in rate. It orders 49 of 53 clearly different pairs of molecules' rates rightly, but its differences are about as far off as the measured ones are large. Against 19 etch rates of Si, Ge and their compounds, each taken as one site's barrier, it's 27 kJ/mol (30%) off, and orders only 16 of 21 clear pairs rightly, so it doesn't predict selectivities. Its 22 activation energies are 30 kJ/mol (51%) too low on average. No molecule tested an oxidation, fluoride's attack on Si, or any bond of Si or Ge but Si–O, and nothing tested HfO₂, ZrO₂, a low-k film or any III–V compound but AlN. For bonds of Ge, ωB97M-V rightly makes SiGe slower than Si in TMAH, but with a barrier 40 kJ/mol (46%) too high. That of Ge in H₂O₂ is 57 (83%) too high, which wrongly makes it slower than Si there, though it really etches far faster. Water's own path also runs in such a bath, so a barrier above water's doesn't mean that this etchant slows the step. In our own tests, three new searches in place of the one, with an earlier and less thorough way of following them up, moved 102 barriers by 4 kJ/mol (6%) on average, 13 of them by over 10, and by at most 26. Converging and vibrating the structures again in a triple-zeta basis on every atom moved 21 smaller cases' barriers by 1.2 kJ/mol (1.4%) on average, and by at most 4. The forces leave out the grid's response. Adding it, on a finer grid, moved 34 structures' free energies by 0.3 kJ/mol on average (0.4% of a typical barrier), and by at most 3.", "separate_reactants": {"about": "The zero of every level is the cluster alone at 1 mol/L, and the etchant together with its waters at 1 mol/L, each in the continuum.", "cluster": {"centre": "Si2", "centre's_charge": 0.28, "centre's_neighbours": [{"atoms": "Si2–Ge3", "group": "GeH₃, which leaves", "length_ang": 2.39, "bond_order": 1.0, "charge": 0.23}, {"atoms": "Si2–Ge1", "group": "GeH₃", "length_ang": 2.391, "bond_order": 1.0, "charge": 0.23, "angle_from_the_leaving_atom": 111}, {"atoms": "Si2–H7", "group": "H", "length_ang": 1.488, "bond_order": 0.96, "charge": -0.12, "angle_from_the_leaving_atom": 110}, {"atoms": "Si2–H8", "group": "H", "length_ang": 1.488, "bond_order": 0.96, "charge": -0.12, "angle_from_the_leaving_atom": 109}], "highest_filled_eV": -9.557, "lowest_empty_eV": 1.316}, "etchant_with_its_waters": {"molecules": "H₃PO₄ + 4 H₂O", "highest_filled_eV": -11.133}}, "mechanism": "direct: no adduct of the new group was found to lie on the path", "lowest_path_found": [{"point": "the reactants' complex", "molecules": "H₃PO₄ + Ge₂SiH₈ + 4 H₂O", "free_energy_at_25_C_kJ_per_mol": {"ωB97M-V": 26.3, "PBE0-D3(BJ)": 25.8, "r²SCAN-D4": 27.6, "LC-ωPBE-D3(BJ)": 24.0, "ωB97M-V in C-PCM": 35.1}, "energy_without_thermal_terms_by_ωB97M-V_kJ_per_mol": -27.5, "centre": "Si2", "centre's_charge": 0.28, "centre's_neighbours": [{"atoms": "Si2–Ge3", "group": "GeH₃, which leaves", "length_ang": 2.394, "bond_order": 1.0, "charge": 0.23}, {"atoms": "Si2–Ge1", "group": "GeH₃", "length_ang": 2.39, "bond_order": 1.0, "charge": 0.23, "angle_from_the_leaving_atom": 112}, {"atoms": "Si2–H16", "group": "H", "length_ang": 1.483, "bond_order": 0.96, "charge": -0.12, "angle_from_the_leaving_atom": 111}, {"atoms": "Si2–H17", "group": "H", "length_ang": 1.491, "bond_order": 0.95, "charge": -0.12, "angle_from_the_leaving_atom": 108}]}, {"point": "saddle 1", "what": "Between the two ends of its descents, Si2–O10 forms and Si2–Ge3 breaks.", "unstable_mode_per_cm": "103i", "that_mode_mostly_changes": ["Si2–Ge3"], "free_energy_at_25_C_kJ_per_mol": {"ωB97M-V": 133.2, "PBE0-D3(BJ)": 134.4, "r²SCAN-D4": 131.1, "LC-ωPBE-D3(BJ)": 145.2, "ωB97M-V in C-PCM": 137.5}, "energy_without_thermal_terms_by_ωB97M-V_kJ_per_mol": 87.7, "centre": "Si2", "centre's_charge": 0.81, "centre's_neighbours": [{"atoms": "Si2–Ge3", "group": "GeH₃, which leaves", "length_ang": 3.586, "bond_order": 0.06, "charge": -0.39}, {"atoms": "Si2–Ge1", "group": "GeH₃", "length_ang": 2.391, "bond_order": 0.98, "charge": 0.2, "angle_from_the_leaving_atom": 75}, {"atoms": "Si2–O10", "group": "OH₂", "length_ang": 1.744, "bond_order": 0.6, "charge": -0.74, "hydrogen_bonds_accepted": 0, "angle_from_the_leaving_atom": 166}, {"atoms": "Si2–H16", "group": "H", "length_ang": 1.477, "bond_order": 0.94, "charge": -0.13, "angle_from_the_leaving_atom": 86}, {"atoms": "Si2–H17", "group": "H", "length_ang": 1.472, "bond_order": 0.95, "charge": -0.13, "angle_from_the_leaving_atom": 67}]}, {"point": "intermediate 1", "what": "an intermediate with the bond broken and a new group on the centre", "molecules": "H₃PO₄ + GeSiH₇O⁺ + GeH₃⁻ + 3 H₂O", "free_energy_at_25_C_kJ_per_mol": {"ωB97M-V": 128.0, "PBE0-D3(BJ)": 124.2, "r²SCAN-D4": 118.3, "LC-ωPBE-D3(BJ)": 139.6, "ωB97M-V in C-PCM": 127.1}, "energy_without_thermal_terms_by_ωB97M-V_kJ_per_mol": 85.6, "centre": "Si2", "centre's_charge": 0.86, "centre's_neighbours": [{"atoms": "Si2–Ge3", "group": "GeH₃, which leaves", "length_ang": 4.158, "bond_order": 0, "charge": -0.39}, {"atoms": "Si2–Ge1", "group": "GeH₃", "length_ang": 2.388, "bond_order": 0.98, "charge": 0.2, "angle_from_the_leaving_atom": 78}, {"atoms": "Si2–O10", "group": "OH₂", "length_ang": 1.707, "bond_order": 0.66, "charge": -0.78, "hydrogen_bonds_accepted": 0, "angle_from_the_leaving_atom": 101}, {"atoms": "Si2–H16", "group": "H", "length_ang": 1.483, "bond_order": 0.92, "charge": -0.15, "angle_from_the_leaving_atom": 146}, {"atoms": "Si2–H17", "group": "H", "length_ang": 1.478, "bond_order": 0.94, "charge": -0.14, "angle_from_the_leaving_atom": 42}], "imaginary_modes_counted_as_real_per_cm": ["498i"]}, {"point": "saddle 2", "what": "Between the two ends of its descents, H23 moves from O10 to O5, H25 moves from O8 to O12 and H31 moves from O12 to Ge3.", "unstable_mode_per_cm": "521i", "that_mode_mostly_changes": ["O8–H25", "O12–H25"], "free_energy_at_25_C_kJ_per_mol": {"ωB97M-V": 129.5, "PBE0-D3(BJ)": 127.0, "r²SCAN-D4": 122.6, "LC-ωPBE-D3(BJ)": 140.0, "ωB97M-V in C-PCM": 135.5}, "energy_without_thermal_terms_by_ωB97M-V_kJ_per_mol": 89.4, "centre": "Si2", "centre's_charge": 0.79, "centre's_neighbours": [{"atoms": "Si2–Ge3", "group": "GeH₃, which leaves", "length_ang": 3.532, "bond_order": 0.06, "charge": -0.29}, {"atoms": "Si2–Ge1", "group": "GeH₃", "length_ang": 2.39, "bond_order": 0.98, "charge": 0.21, "angle_from_the_leaving_atom": 82}, {"atoms": "Si2–O10", "group": "OH₂", "length_ang": 1.763, "bond_order": 0.57, "charge": -0.74, "hydrogen_bonds_accepted": 0, "angle_from_the_leaving_atom": 154}, {"atoms": "Si2–H16", "group": "H", "length_ang": 1.477, "bond_order": 0.94, "charge": -0.13, "angle_from_the_leaving_atom": 95}, {"atoms": "Si2–H17", "group": "H", "length_ang": 1.472, "bond_order": 0.94, "charge": -0.13, "angle_from_the_leaving_atom": 57}], "other_changing_bonds": [{"atoms": "Ge3–H31", "length_ang": 2.24, "bond_order": 0.2}, {"atoms": "O5–H23", "length_ang": 1.435, "bond_order": 0.23}, {"atoms": "O8–H25", "length_ang": 1.22, "bond_order": 0.4}, {"atoms": "O10–H23", "length_ang": 1.057, "bond_order": 0.59}, {"atoms": "O12–H25", "length_ang": 1.189, "bond_order": 0.43}, {"atoms": "O12–H31", "length_ang": 1.028, "bond_order": 0.67}]}, {"point": "the products' complex", "molecules": "H₃PO₄ + GeSiH₆O + GeH₄ + 3 H₂O", "free_energy_at_25_C_kJ_per_mol": {"ωB97M-V": -21.5, "PBE0-D3(BJ)": -5.7, "r²SCAN-D4": -15.2, "LC-ωPBE-D3(BJ)": -17.3, "ωB97M-V in C-PCM": -16.6}, "energy_without_thermal_terms_by_ωB97M-V_kJ_per_mol": -65.1, "centre": "Si2", "centre's_charge": 0.89, "centre's_neighbours": [{"atoms": "Si2–Ge3", "group": "GeH₄, which leaves", "length_ang": 7.282, "bond_order": 0, "charge": 0.39}, {"atoms": "Si2–Ge1", "group": "GeH₃", "length_ang": 2.393, "bond_order": 0.97, "charge": 0.18}, {"atoms": "Si2–O10", "group": "OH", "length_ang": 1.674, "bond_order": 0.72, "charge": -0.87, "hydrogen_bonds_accepted": 1}, {"atoms": "Si2–H16", "group": "H", "length_ang": 1.482, "bond_order": 0.93, "charge": -0.15}, {"atoms": "Si2–H17", "group": "H", "length_ang": 1.487, "bond_order": 0.91, "charge": -0.17}]}], "barrier": {"at_25_C_kJ_per_mol": {"ωB97M-V": 133.2, "PBE0-D3(BJ)": 134.4, "r²SCAN-D4": 131.1, "LC-ωPBE-D3(BJ)": 145.2, "ωB97M-V in C-PCM": 137.5}, "range_over_the_methods_kJ_per_mol": 14.1, "that_range_as_percent_of_ωB97M-V's_barrier": 11, "by_ωB97M-V_it_runs": "from the separate reactants to saddle 1", "its_parts_by_ωB97M-V_kJ_per_mol": {"energy_in_a_vacuum": 141.5, "the_continuum": -53.8, "zero_point_energy": -7.2, "thermal_enthalpy": 0.9, "minus_T_times_entropy": 51.8}, "the_same_rise_by_the_structures'_B3LYP-D4_kJ_per_mol": 143.0}, "rates": [{"celsius": 25, "barrier_by_ωB97M-V_kJ_per_mol": 133.2, "log10_of_the_rate_per_second_with_1_mol_per_L_of_etchant": {"ωB97M-V": -10.5, "PBE0-D3(BJ)": -10.8, "r²SCAN-D4": -10.2, "LC-ωPBE-D3(BJ)": -12.6, "ωB97M-V in C-PCM": -11.3}, "log10_of_the_dilute_rate_constant_from_the_separate_reactants_by_ωB97M-V_L_per_mol_s": -10.5}, {"celsius": 80, "barrier_by_ωB97M-V_kJ_per_mol": 143.6, "log10_of_the_rate_per_second_with_1_mol_per_L_of_etchant": {"ωB97M-V": -8.4, "PBE0-D3(BJ)": -8.6, "r²SCAN-D4": -8.1, "LC-ωPBE-D3(BJ)": -10.2, "ωB97M-V in C-PCM": -9.0}}, {"celsius": 160, "barrier_by_ωB97M-V_kJ_per_mol": 158.9, "log10_of_the_rate_per_second_with_1_mol_per_L_of_etchant": {"ωB97M-V": -6.2, "PBE0-D3(BJ)": -6.4, "r²SCAN-D4": -6.0, "LC-ωPBE-D3(BJ)": -7.7, "ωB97M-V in C-PCM": -6.7}}], "another_path": {"mechanism": "direct: no adduct of the new group was found to lie on the path", "points": ["the reactants' complex", {"point": "saddle 3", "what": "Between the two ends of its descents, Si2–O10 forms, Si2–Ge3 breaks and H27 moves from O10 to O4.", "unstable_mode_per_cm": "106i", "that_mode_mostly_changes": ["Si2–Ge3", "O10–H27"], "free_energy_at_25_C_kJ_per_mol": {"ωB97M-V": 124.6, "PBE0-D3(BJ)": 122.5, "r²SCAN-D4": 120.2, "LC-ωPBE-D3(BJ)": 135.1, "ωB97M-V in C-PCM": 130.4}, "energy_without_thermal_terms_by_ωB97M-V_kJ_per_mol": 74.1, "note": "By ωB97M-V, with the thermal terms, it lies under a neighbouring minimum, and so is no barrier from that side.", "centre": "Si2", "centre's_charge": 0.72, "centre's_neighbours": [{"atoms": "Si2–Ge3", "group": "GeH₃, which leaves", "length_ang": 2.895, "bond_order": 0.43, "charge": -0.23}, {"atoms": "Si2–Ge1", "group": "GeH₃", "length_ang": 2.384, "bond_order": 0.97, "charge": 0.18, "angle_from_the_leaving_atom": 85}, {"atoms": "Si2–O10", "group": "OH", "length_ang": 1.778, "bond_order": 0.51, "charge": -0.85, "hydrogen_bonds_accepted": 1, "angle_from_the_leaving_atom": 173}, {"atoms": "Si2–H16", "group": "H", "length_ang": 1.476, "bond_order": 0.92, "charge": -0.16, "angle_from_the_leaving_atom": 85}, {"atoms": "Si2–H17", "group": "H", "length_ang": 1.483, "bond_order": 0.9, "charge": -0.16, "angle_from_the_leaving_atom": 76}], "other_changing_bonds": [{"atoms": "O4–H27", "length_ang": 1.068, "bond_order": 0.58}, {"atoms": "O10–H27", "length_ang": 1.409, "bond_order": 0.25}]}, {"point": "intermediate 2", "what": "an intermediate with the bond broken and a new group on the centre", "molecules": "H₃PO₄ + GeSiH₆O + GeH₃⁻ + H₃O⁺ + 2 H₂O", "free_energy_at_25_C_kJ_per_mol": {"ωB97M-V": 133.0, "PBE0-D3(BJ)": 128.6, "r²SCAN-D4": 124.6, "LC-ωPBE-D3(BJ)": 149.9, "ωB97M-V in C-PCM": 155.3}, "energy_without_thermal_terms_by_ωB97M-V_kJ_per_mol": 77.6, "centre": "Si2", "centre's_charge": 0.86, "centre's_neighbours": [{"atoms": "Si2–Ge3", "group": "GeH₃, which leaves", "length_ang": 4.4, "bond_order": 0, "charge": -0.29}, {"atoms": "Si2–Ge1", "group": "GeH₃", "length_ang": 2.385, "bond_order": 0.99, "charge": 0.21, "angle_from_the_leaving_atom": 143}, {"atoms": "Si2–O11", "group": "OH", "length_ang": 1.682, "bond_order": 0.71, "charge": -0.85, "hydrogen_bonds_accepted": 2, "angle_from_the_leaving_atom": 38}, {"atoms": "Si2–H16", "group": "H", "length_ang": 1.485, "bond_order": 0.92, "charge": -0.16, "angle_from_the_leaving_atom": 87}, {"atoms": "Si2–H17", "group": "H", "length_ang": 1.485, "bond_order": 0.92, "charge": -0.16, "angle_from_the_leaving_atom": 90}]}, {"point": "saddle 4", "what": "Between the two ends of its descents, H28 moves from O7 to O11 and H29 moves from O11 to Ge3.", "unstable_mode_per_cm": "1118i", "that_mode_mostly_changes": ["O11–H29", "Ge3–H29"], "free_energy_at_25_C_kJ_per_mol": {"ωB97M-V": 136.0, "PBE0-D3(BJ)": 125.1, "r²SCAN-D4": 114.8, "LC-ωPBE-D3(BJ)": 143.8, "ωB97M-V in C-PCM": 156.2}, "energy_without_thermal_terms_by_ωB97M-V_kJ_per_mol": 93.2, "centre": "Si2", "centre's_charge": 0.87, "centre's_neighbours": [{"atoms": "Si2–Ge3", "group": "GeH₃, which leaves", "length_ang": 4.166, "bond_order": 0, "charge": -0.12}, {"atoms": "Si2–Ge1", "group": "GeH₃", "length_ang": 2.389, "bond_order": 0.97, "charge": 0.2, "angle_from_the_leaving_atom": 142}, {"atoms": "Si2–O11", "group": "OH", "length_ang": 1.66, "bond_order": 0.76, "charge": -0.9, "hydrogen_bonds_accepted": 2, "angle_from_the_leaving_atom": 40}, {"atoms": "Si2–H16", "group": "H", "length_ang": 1.488, "bond_order": 0.91, "charge": -0.17, "angle_from_the_leaving_atom": 104}, {"atoms": "Si2–H17", "group": "H", "length_ang": 1.488, "bond_order": 0.92, "charge": -0.16, "angle_from_the_leaving_atom": 75}], "other_changing_bonds": [{"atoms": "Ge3–H29", "length_ang": 1.877, "bond_order": 0.51}, {"atoms": "O7–H28", "length_ang": 1.047, "bond_order": 0.61}, {"atoms": "O11–H28", "length_ang": 1.477, "bond_order": 0.21}, {"atoms": "O11–H29", "length_ang": 1.214, "bond_order": 0.41}]}, "the products' complex"], "barrier_at_25_C_kJ_per_mol": {"ωB97M-V": 136.0, "PBE0-D3(BJ)": 128.6, "r²SCAN-D4": 124.6, "LC-ωPBE-D3(BJ)": 149.9, "ωB97M-V in C-PCM": 156.2}}, "net_reaction": {"about": "That bond's reaction with the neutral reagent, between separate molecules in the continuum with no explicit water, each at 1 mol/L but for water, which is pure. Against eight measured equilibria, ωB97M-V's net reactions are 28 kJ/mol (109%) too favourable for the four in which HF replaces a borate's OH, and 6 (47%) off on average for the rest.", "smiles": "O + [GeH3][SiH2][GeH3] >> O[SiH2][GeH3] + [GeH4]", "free_energy_at_25_C_kJ_per_mol": {"ωB97M-V": -59.7, "PBE0-D3(BJ)": -43.1, "r²SCAN-D4": -55.2, "LC-ωPBE-D3(BJ)": -50.8, "CCSD(T)": -54.7, "ωB97M-V in C-PCM": -63.8}, "energy_without_thermal_terms_by_ωB97M-V_kJ_per_mol": -42.2}, "other_saddles_or_held_points": {"about": "These are the structures' own B3LYP-D4 energies, with no thermal terms, above the reactants' complex. None is on the paths above.", "list": [{"between": ["the reactants' complex", "the products' complex"], "is_a_saddle": true, "energy_kJ_per_mol": 114.4, "changing_bonds_ang": ["Si–Ge 3.03", "Ge–H 2.60", "O–H 1.03", "O–H 1.42", "O–H 1.54", "O–H 1.06"]}]}, "starts_in_the_search": 8670, "doubts": ["Some of these results are doubtful; see the notes after them."], "series": ["Si–GeH₃, with H or GeH₃ on the centre, in which what changes is the number of GeH₃ groups on the centre", "Si(GeH₃)–GeH₃, with H or OH on the centre, in which what changes is the number of OH groups on the centre", "Si(GeH₃)–GeH₃, with H or F on the centre, in which what changes is the number of F groups on the centre", "MH₂ with two M′H₃ groups, one of which leaves, in which what changes is the elements M and M′", "SiH₂(GeH₃)–GeH₃ with each etchant"], "structures_ang": {"the separate cluster": ["Ge -1.961 -0.333 0.190", "Si 0.163 0.576 0.803", "Ge 1.845 -0.081 -0.761", "H -2.370 0.162 -1.212", "H -1.897 -1.874 0.157", "H -3.062 0.081 1.189", "H 0.534 0.108 2.167", "H 0.075 2.062 0.844", "H 1.973 -1.617 -0.805", "H 3.225 0.506 -0.394", "H 1.476 0.410 -2.177"], "the reactants' complex": ["Ge -0.371 -1.530 -2.287", "Si -2.246 -0.976 -0.913", "Ge -2.295 -2.273 1.099", "O 3.666 -0.176 2.068", "O 1.390 1.618 -0.219", "P 0.685 1.500 1.178", "O 1.851 1.661 2.214", "O -0.396 2.487 1.425", "O 0.109 0.039 1.305", "O -0.133 2.139 -2.234", "O 1.854 -1.915 0.903", "O -1.957 3.357 -0.640", "H -0.240 -3.066 -2.388", "H 0.953 -0.979 -1.729", "H -0.549 -0.980 -3.719", "H -2.271 0.475 -0.608", "H -3.478 -1.282 -1.694", "H -2.749 -1.426 2.306", "H -0.916 -2.876 1.425", "H -3.290 -3.446 0.947", "H 1.602 -2.744 1.342", "H 4.385 0.051 1.457", "H 0.791 1.794 -1.031", "H 2.601 0.970 2.158", "H -1.459 3.053 0.158", "H 3.157 -0.890 1.621", "H 0.286 2.784 -2.825", "H 0.752 -0.713 1.132", "H 1.909 -2.129 -0.043", "H -2.777 2.840 -0.634", "H -0.865 2.631 -1.776"], "saddle 1": ["Ge -1.551 -0.367 1.412", "Si -1.263 -0.963 -0.886", "Ge -3.683 1.684 -0.925", "O 0.977 -3.408 0.828", "O 2.131 -0.525 -1.597", "P 2.336 0.782 -0.901", "O 3.880 1.107 -1.023", "O 1.595 1.999 -1.507", "O 1.910 0.760 0.603", "O 0.168 -1.952 -1.007", "O 2.333 -1.372 2.070", "O -0.547 2.921 -0.562", "H -0.927 0.997 1.736", "H -0.868 -1.444 2.285", "H -3.049 -0.345 1.767", "H -2.349 -1.823 -1.400", "H -0.925 0.117 -1.827", "H -4.453 2.426 -2.114", "H -4.804 1.956 0.180", "H -4.231 0.231 -1.307", "H 3.279 -1.563 2.184", "H 0.258 -3.736 1.392", "H 1.021 -1.408 -1.277", "H 4.158 1.970 -0.669", "H 0.679 2.318 -1.115", "H 1.471 -2.751 1.379", "H 0.459 -2.618 -0.222", "H 2.107 -0.074 1.138", "H 2.001 -1.192 2.966", "H -0.681 3.809 -0.932", "H -1.433 2.462 -0.672"], "saddle 2": ["Ge -1.762 -0.424 1.286", "Si -1.265 -1.020 -0.974", "Ge -3.245 1.829 -1.638", "O 0.903 -3.396 1.000", "O 2.194 -0.436 -1.277", "P 2.168 0.909 -0.601", "O 3.661 1.444 -0.430", "O 1.449 2.031 -1.327", "O 1.512 0.809 0.830", "O 0.238 -1.939 -0.940", "O 2.140 -1.307 2.304", "O -0.497 3.214 -0.541", "H -1.670 1.097 1.482", "H -0.793 -1.115 2.265", "H -3.197 -0.879 1.624", "H -2.213 -1.977 -1.582", "H -0.833 0.050 -1.888", "H -4.774 1.996 -1.216", "H -3.160 0.280 -1.168", "H -3.540 1.464 -3.162", "H 3.102 -1.424 2.375", "H 0.146 -3.715 1.518", "H 1.097 -1.345 -1.101", "H 4.303 0.770 -0.146", "H 0.454 2.610 -0.923", "H 1.348 -2.722 1.570", "H 0.456 -2.588 -0.150", "H 1.764 0.006 1.378", "H 1.833 -1.176 3.216", "H -0.448 4.128 -0.872", "H -1.373 2.824 -0.913"], "the products' complex": ["Ge -0.426 2.956 -1.691", "Si -0.484 1.069 -3.160", "Ge 2.852 -0.195 3.189", "O -3.041 0.406 -0.546", "O 1.506 -2.554 0.713", "P 1.434 -1.718 -0.615", "O 1.269 -0.191 -0.265", "O 2.641 -1.935 -1.441", "O 0.072 -2.166 -1.279", "O -1.244 -0.241 -2.446", "O -0.882 0.348 1.140", "O -0.495 -2.110 2.301", "H -0.045 4.222 -2.488", "H -1.820 3.188 -1.069", "H 0.590 2.780 -0.548", "H 0.874 0.599 -3.524", "H -1.206 1.435 -4.407", "H 2.612 -1.635 3.675", "H 3.588 0.593 4.289", "H 3.713 -0.215 1.916", "H -3.771 -0.204 -0.352", "H -3.455 1.274 -0.687", "H 0.716 -2.435 1.345", "H 0.445 0.058 0.263", "H 1.504 0.482 2.896", "H -1.973 -0.042 -1.801", "H -0.426 -1.442 -1.776", "H -1.696 0.429 0.587", "H -0.842 1.147 1.689", "H -1.254 -2.685 2.120", "H -0.756 -1.217 1.969"], "saddle 3": ["Ge -1.748 -1.736 1.684", "Si -0.128 -0.003 1.930", "Ge 1.720 -2.170 2.452", "O -0.992 2.977 -0.232", "O 0.737 0.901 -2.676", "P -0.774 0.480 -2.624", "O -1.043 -0.151 -4.050", "O -0.941 -0.721 -1.655", "O -1.705 1.595 -2.289", "O -1.131 1.449 1.711", "O 1.097 -2.143 -1.085", "O 1.562 2.701 -0.911", "H -1.909 -2.494 3.023", "H -1.358 -2.781 0.620", "H -3.157 -1.201 1.303", "H 0.788 0.337 0.824", "H 0.343 0.262 3.311", "H 2.268 -3.417 1.625", "H 3.126 -1.616 2.944", "H 1.328 -2.960 3.771", "H -1.364 2.468 -1.033", "H -0.010 3.026 -0.418", "H 1.053 1.572 -1.997", "H -1.029 0.481 -4.791", "H -0.121 -1.309 -1.454", "H -1.901 1.566 2.288", "H -1.088 2.332 0.614", "H 0.956 -3.084 -1.280", "H 1.229 -2.108 -0.116", "H 2.086 3.430 -1.284", "H 2.106 2.318 -0.202"], "intermediate 2": ["Ge 3.481 2.058 -0.882", "Si 1.767 1.090 -2.228", "Ge -1.973 -1.220 -2.018", "O 1.528 -1.559 0.645", "O -0.060 1.675 0.979", "P -0.299 0.938 2.347", "O -1.434 -0.143 2.094", "O 0.967 0.071 2.690", "O -0.605 1.904 3.419", "O -0.796 -2.471 1.076", "O 0.742 0.311 -1.146", "O -3.574 0.536 0.895", "H 4.122 0.971 0.004", "H 4.580 2.686 -1.762", "H 2.896 3.152 0.031", "H 1.004 2.111 -2.991", "H 2.311 0.098 -3.191", "H -2.572 -1.931 -3.309", "H -3.372 -0.592 -1.548", "H -2.146 -2.534 -1.089", "H 1.396 -0.931 -0.111", "H 2.340 -2.064 0.481", "H 0.218 1.117 0.190", "H -3.523 0.164 -0.011", "H 1.275 -0.561 1.978", "H 0.187 -2.251 0.844", "H -1.295 -2.531 0.213", "H -2.295 0.182 1.624", "H -0.095 -0.145 -1.521", "H -1.121 -1.626 1.527", "H -3.654 1.496 0.770"], "saddle 4": ["Ge 3.210 0.609 -1.731", "Si 1.342 -0.807 -2.192", "Ge -1.574 -3.091 -0.287", "O 1.172 0.163 1.462", "O 0.049 3.100 -1.423", "P -0.785 2.643 -0.148", "O -1.319 1.187 -0.443", "O 0.225 2.544 1.047", "O -1.886 3.592 0.090", "O -0.870 -0.441 3.116", "O 0.277 -0.702 -0.923", "O -2.654 -0.156 1.441", "H 3.882 0.227 -0.395", "H 4.276 0.555 -2.846", "H 2.756 2.083 -1.606", "H 0.694 -0.390 -3.465", "H 1.782 -2.220 -2.345", "H -2.249 -3.942 -1.428", "H -2.903 -2.638 0.469", "H -1.138 -4.244 0.694", "H 0.945 -0.278 0.600", "H 2.126 0.049 1.594", "H 0.936 2.703 -1.518", "H -2.238 0.387 0.708", "H 0.659 1.641 1.220", "H -0.033 -0.247 2.616", "H -0.925 0.227 3.818", "H -0.631 0.441 -0.699", "H -0.420 -1.669 -0.694", "H -1.887 -0.274 2.207", "H -2.818 -1.053 1.062"]}, "notes_on_the_results": {"doubts": ["For intermediate 1: a further imaginary mode of 498i cm⁻¹ remained, though it was pushed along that mode and relaxed again."]}, "run_times": ["search by a learned potential (OrbMol-v2) plus a model of solvation (31 atoms): 583 s on 32 vCPUs (Intel Xeon).", "convergence of saddles, with the descents to their ends, by B3LYP-D4 in C-PCM water, in PySCF, 5 runs (31 atoms): 929 to 2,306 s each on 16 vCPUs (AMD EPYC, Intel Xeon).", "relaxation of the lowest candidates by B3LYP-D4 in C-PCM water, in PySCF, 5 runs (31 atoms): 408 to 897 s each on 16 vCPUs (AMD EPYC, Intel Xeon).", "vibrations by B3LYP-D4 in C-PCM water, in PySCF, 8 runs (31 atoms): 895 to 1,179 s each on 32 vCPUs (AMD EPYC, Intel Xeon).", "def2-TZVPD single points in PySCF, in four functionals in SMD water, and in ωB97M-V also in C-PCM and a vacuum, 9 runs (31 atoms): 746 to 1,129 s each on 8 vCPUs (AMD EPYC, Intel Xeon).", "search by a learned potential (OrbMol-v2) plus a model of solvation, 2 runs (11 to 20 atoms): 15 to 636 s each on 16 vCPUs (Intel Xeon).", "relaxation of the lowest candidates by B3LYP-D4 in C-PCM water, in PySCF, 4 runs (3 to 11 atoms): 17 to 38 s each on 4 vCPUs (AMD EPYC).", "vibrations by B3LYP-D4 in C-PCM water, in PySCF, 4 runs (3 to 11 atoms): 7 to 201 s each on 4 vCPUs (AMD EPYC).", "relaxation of the lowest candidates by B3LYP-D4 in C-PCM water, in PySCF (20 atoms): 182 s on 8 vCPUs (AMD EPYC).", "vibrations by B3LYP-D4 in C-PCM water, in PySCF (20 atoms): 343 s on 16 vCPUs (AMD EPYC).", "search by a learned potential (OrbMol-v2) plus a model of solvation, 3 runs (3 to 9 atoms): 10 to 30 s each on 4 vCPUs (AMD EPYC).", "def2-TZVPD single points in PySCF, in four functionals in SMD water, and in ωB97M-V also in C-PCM and a vacuum, 5 runs (3 to 20 atoms): 18 to 464 s each on 4 vCPUs (AMD EPYC, Intel Xeon)."]}